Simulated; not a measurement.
{"formula": "Ba2MgSbO6", "space_group": "Fm-3m", "property": "magnetic moments under pressure", "method": {"name": "r²SCAN, from cells of slightly less and more volume with the shape and atoms relaxed, at 0 K", "program": "dft", "known_error": "In our tests of r²SCAN on three strongly magnetic metals, the net moment's fall with pressure was within 12% of the measured one in two of them, but three times too small in YFe₂, and in 29 crystals whose d ln m/d ln V was 1 or more, another meta-GGA found no magnetic order in half, and typically differed by a factor of two in the rest."}, "notes": ["The values leave out spin–orbit coupling.", "The remaining notes are on the crystal's structure and ground state.", "r²SCAN can give a metal moments that are too large, or that the real one lacks, and can choose the wrong order."], "caution": "The crystal's structure or ground state is in some doubt; see the notes after the results.", "values": {"log_moment_slope_with_log_volume": 0.22, "hydrostatic_bulk_modulus_GPa": 121}, "structure": {"cell": {"a": 8.194}, "sites": [["Ba", "8c", 0.25, 0.25, 0.25], ["Mg", "4a", 0, 0, 0], ["Sb", "4b", 0.5, 0.5, 0.5], ["O", "24e", 0.2573, 0, 0]], "relaxed_in": "r²SCAN", "starting_structure": "a calculated one from the Open Quantum Materials Database"}, "ground_state": {"method": "r²SCAN", "program": "dft", "energy_above_hull_meV_per_atom": 42, "magnetic_order": "ferromagnetic"}, "notes_on_the_results": {"notes": ["With 2% less and more volume (steps of 0.02 in ln V), and the shape and atoms relaxed, in the same magnetic order, the pressure changes by +2.54 and −2.31 GPa, which is a bulk modulus of 121 GPa.", "The integral of the spin density's size, which is 0.12 μB per atom, changes by −0.46% when squeezed and by +0.44% when stretched, so d ln m/d ln V is 0.22. The net moment doesn't change.", "The remaining notes are on the crystal's structure and ground state.", "The crystal's carriers and moments are those of holes in its anions' p bands. A functional without exact exchange spreads such holes too far, and so can a hybrid on the same symmetric structure. A real crystal would probably trap them, on single anions or in bonds between two, and not be a magnetic metal."]}, "run_times": {"this_property": ["r²SCAN relaxation in a fixed cell, 3 runs (10 atoms, 9×9×9 k-mesh, spin-polarised): from 7 s (1 step) to 18 s (3 steps) on 16 vCPUs (AMD EPYC), summing to 39 s."]}}